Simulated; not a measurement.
{"guest": "F", "face": "Mo(110)", "about": "F on the face and between the atoms under it. That bears on whether it gathers at the face of a growing film of Mo, or is buried in it. The face was cut from the crystal with a = 3.15 Å.", "coverage": "3 F atoms in the cell, or 5.3 on each nm². One goes under the face while the others stay on their sites.", "method": "Plane-wave PAW DFT in VASP 6.6.1, with its usual datasets at 450 eV. rev-vdW-DF2 made the structures, from the proposals of the learned potential PET-MAD. RPBE, BEEF-vdW and r²SCAN+rVV10 are single points on those, with all lengths scaled to each one's own lattice. The face is an ideal one, in a small cell with no other defect, and energies are electronic unless they say otherwise. The slab is Mo48, 11.1 Å thick with its lowest 16 atoms held, in a cell of 0.56 nm² by 24.6 Å. Its k-mesh is 3×3 for structures and 5×5 for energies, which are extrapolated from a Gaussian smearing of 0.2 eV, and have a dipole correction. The slab's runs have no spin, and each state was tested for a magnet from one start in rev-vdW-DF2. Against rev-vdW-DF2's, lengths are +0.9% in RPBE, +0.6% in BEEF-vdW, +0.0% in r²SCAN+rVV10. A depth is measured from the surface that a ball of radius 4 Å traces as it rolls over the film's nuclei. An atom is on the face where that is negative, shallow down to 2.15 Å, and deep from there to 4.3 Å.", "search": "PET-MAD relaxed 64 layers on the lone atom's sites, and DFT 3 of them. The layer is the lowest whose atoms all stay apart and on the face. The atom that goes under is PET-MAD's most weakly bound, among those whose removal moves no other by over 0.9 Å, if there are any. PET-MAD relaxed 386 starts of that atom, on the face and under it, and found 46 minima that leave the other atoms on their sites. DFT relaxed the lowest few of each zone, and also started in up to three shallow holes where PET-MAD has no minimum. A zone's state is the lowest that ended there. Any structure in which whole planes of the film had slid was set aside, even if lower, since these values are for the unfaulted film. PET-MAD then tried 96 bands between near minima, and 48 pushes of the atom. A top is the highest saddle that DFT converged on the lowest route that was found between two states, and was followed down on both sides. A route may begin at any site on the face whose depth is less than −0.8 Å, since moves along the face are taken to be easier. A lower state or route may exist, and a hop this near the face needn't have the bulk's barrier.", "known_errors": ["Our check against measurements, mostly quoted ones, had only lone atoms in pure metals, with no halogen and only two on a lattice site. It added the interstitials' zero-point energies. For the deepest H's energy against the enthalpy of solution in the bulk, in 14 cases (H), rev-vdW-DF2 was off by a mean 0.11 eV (24% of their mean size), and by 21% in the changes between them, which met our mark. The first figure is 42% in RPBE, 52% in BEEF-vdW and 23% in r²SCAN+rVV10. For the face's state against the deepest, beside the enthalpy of segregation, in 15 cases (C, S, Si and H), rev-vdW-DF2 was off by a mean 0.29 eV (23% of their mean size), and by 56% in the changes between them, which missed our mark. The first figure is 25% in RPBE, 25% in BEEF-vdW and 30% in r²SCAN+rVV10. Those on a lattice site were off by 0.70 eV (50%) and 0.75 eV (79%), against measurements that we had marked beforehand as weak.", "For the barriers against measured ones, most of which are of diffusion in the bulk and were set beside the inner hop's, in 15 cases (C, H, N and O), rev-vdW-DF2 was off by a mean 0.24 eV (18% of their mean size), and by 34% in the changes between them, which missed our mark. The first figure is 17% in RPBE, 19% in BEEF-vdW and 19% in r²SCAN+rVV10.", "In random samples, the differences between a case's states and tops moved by a mean 0.01 eV (1% of their mean size) and at most 0.10 eV, in 174 cases, with two more k-points each way in rev-vdW-DF2. Lone atoms' formation energies then moved by a mean 0.01 eV (1% of their mean size) and at most 0.14 eV, in 171 cases. The Bader charges' grid wasn't tested.", "Our DFT code, a second code with its own datasets, differed on the energies between states and tops by a mean 0.02 eV (1% of their mean size) and at most 0.14 eV, in 122 cases, and in r²SCAN+rVV10 by a mean 0.02 eV (1% of their mean size) and at most 0.15 eV, in 122 cases. It didn't repeat the formation energies.", "On lattice sites, a larger slab moved those differences in rev-vdW-DF2 by a mean 0.11 eV (13% of their mean size) and at most 0.53 eV, in 18 cases, and the formation energies by a mean 0.09 eV (5% of their mean size) and at most 0.59 eV, in 20 cases.", "Between the atoms, a larger slab moved those differences in rev-vdW-DF2 by a mean 0.08 eV (4% of their mean size) and at most 0.37 eV, in 9 cases, and the formation energies by a mean 0.05 eV (4% of their mean size) and at most 0.20 eV, in 9 cases.", "With three times the starts, on the same potential, 1 of 119 states and 1 of 15 tops were new or over 0.05 eV lower."], "states": {"on the face": {"mean_formation_energy_eV": {"from": "HF less ½ H2, in the gas", "rev-vdW-DF2": -1.41, "RPBE": -1.06, "BEEF-vdW": -1.35, "r²SCAN+rVV10": -1.6, "range": "0.54 eV, 40% of their mean size", "signs": "agree"}, "in_rev-vdW-DF2": {"depth_Å": -1.83, "height_over_the_clean_face's_outermost_atoms_Å": 1.52, "nearest_neighbours_Å": {"Mo": [2.13, 2.32, 2.32]}, "nearest_other_guest_Å": 3.13, "bader_charge_e": -0.73, "largest_move_of_a_film_atom_Å": 0.17, "strain_energy_of_the_film_without_its_guests_on_the_structures_mesh_eV": 0.4, "wavenumbers_cm-1": "130 190 366", "it_and_its_neighbours_Å": "F 0.00 0.00 1.52; Mo 0.90 1.18 -0.01; Mo 0.79 -1.63 0.07; Mo -1.83 0.16 0.09; F -2.53 1.85 1.51; F -2.55 -3.65 1.52"}}, "shallow": "No minimum was found that leaves the other atoms on their sites. DFT's starts there ended 2 with a further guest on another site.", "deep": {"energy_over_that_on_the_face_eV": {"rev-vdW-DF2": 5.14, "RPBE": 5.27, "BEEF-vdW": 5.24, "r²SCAN+rVV10": 5.27, "range": "0.13 eV, 2% of their mean size", "signs": "agree"}, "in_rev-vdW-DF2": {"depth_Å": 3.49, "height_over_the_clean_face's_outermost_atoms_Å": -3.61, "nearest_neighbours_Å": {"Mo": [2.05, 2.05, 2.05, 2.06]}, "nearest_other_guest_Å": 5.29, "bader_charge_e": -0.81, "largest_move_of_a_film_atom_Å": 0.49, "strain_energy_of_the_film_without_its_guests_on_the_structures_mesh_eV": 2.45, "wavenumbers_cm-1": "354 508 531", "it_and_its_neighbours_Å": "F 0.00 0.00 -3.61; Mo -1.81 0.53 -4.40; Mo 1.11 -1.53 -4.40; Mo -0.34 -0.49 -1.65; Mo 1.09 1.54 -4.43; F 0.17 0.25 1.67; F -2.42 2.09 1.65"}}}, "barriers": {"rates": "By transition-state theory for one atom, at kT/h over the highest in free energy of the top and the two states, with no tunnelling or count of equivalent paths. Only that atom vibrates, harmonically and as in rev-vdW-DF2, with modes under 50 cm⁻¹ raised to that. At a top it has the two modes across its own motion.", "°C": [200, 300, 400], "from the face to the deep state": {"route": "PET-MAD's route has 2 saddles, of which DFT tried the highest 1. DFT tried the tops of 2 routes.", "inward": {"barrier_eV": {"rev-vdW-DF2": 5.85, "RPBE": 5.93, "BEEF-vdW": 5.89, "r²SCAN+rVV10": 6.03, "range": "0.18 eV, 3% of their mean size"}, "rev-vdW-DF2_zero_point_change_to_the_top_eV": 0.03, "rev-vdW-DF2_prefactor_at_300_°C_per_s": "1.3e+12", "log10_rate_constant_per_s": {"rev-vdW-DF2": [-50.5, -39.6, -31.9], "RPBE": [-51.3, -40.3, -32.5], "BEEF-vdW": [-50.9, -39.9, -32.2], "r²SCAN+rVV10": [-52.4, -41.1, -33.3], "range": [1.9, 1.5, 1.4]}}, "outward": {"barrier_eV": {"rev-vdW-DF2": 0.71, "RPBE": 0.67, "BEEF-vdW": 0.65, "r²SCAN+rVV10": 0.76, "range": "0.11 eV, 16% of their mean size"}, "rev-vdW-DF2_zero_point_change_to_the_top_eV": -0.02, "rev-vdW-DF2_prefactor_at_300_°C_per_s": "6.5e+12", "log10_rate_constant_per_s": {"rev-vdW-DF2": [5.4, 6.7, 7.7], "RPBE": [5.9, 7.1, 8.0], "BEEF-vdW": [6.0, 7.2, 8.1], "r²SCAN+rVV10": [4.8, 6.3, 7.3], "range": [1.2, 0.9, 0.8]}}, "top_in_rev-vdW-DF2": {"depth_Å": 1.86, "height_over_the_clean_face's_outermost_atoms_Å": -1.99, "nearest_neighbours_Å": {"Mo": [1.99, 1.99, 2.01]}, "nearest_other_guest_Å": 3.62, "bader_charge_e": -0.81, "largest_move_of_a_film_atom_Å": 0.53, "strain_energy_of_the_film_without_its_guests_on_the_structures_mesh_eV": 3.19, "wavenumbers_cm-1": "506 625", "it_and_its_neighbours_Å": "F 0.00 0.00 -1.99; Mo 1.92 -0.51 -2.04; Mo -1.13 1.64 -2.06; Mo -1.18 -1.62 -2.16; F 2.00 -2.41 1.58; F -0.48 -0.67 1.53"}, "minima_on_its_two_sides_in_rev-vdW-DF2": {"outer": {"is": "with a further guest on another site", "depth_Å": -1.82, "eV_against_the_top_on_the_structures_mesh": -5.86}, "inner": {"is": "deep", "depth_Å": 2.57, "eV_against_the_top_on_the_structures_mesh": -0.5}}}}, "run_times": ["rev-vdW-DF2 single points on a crystal at several volumes in VASP (1 atoms): 353 s on 16 vCPUs (AMD EPYC).", "RPBE single points on a crystal at several volumes in VASP (1 atoms): 25 s on 16 vCPUs (AMD EPYC).", "BEEF-vdW single points on a crystal at several volumes in VASP (1 atoms): 420 s on 16 vCPUs (AMD EPYC).", "r²SCAN+rVV10 single points on a crystal at several volumes in VASP (1 atoms): 94 s on 16 vCPUs (AMD EPYC).", "a search with the learned potential PET-MAD, 8 runs (48 to 51 atoms): 18 to 1,804 s each on 16 vCPUs (AMD EPYC, Intel Xeon).", "rev-vdW-DF2 relaxation of a slab in VASP, with the learned potential PET-MAD choosing the steps, 17 runs (48 to 51 atoms): 815 to 3,419 s each on 16 vCPUs (AMD EPYC, Intel Xeon).", "rev-vdW-DF2 single point on a slab in VASP, with Bader's charges by critic2, 7 runs (48 to 51 atoms): 748 to 1,318 s each on 16 vCPUs (AMD EPYC).", "RPBE, BEEF-vdW and r²SCAN+rVV10 single points on a slab in VASP, 4 runs (48 to 51 atoms): 2,885 to 4,187 s each on 16 vCPUs (AMD EPYC, Intel Xeon).", "rev-vdW-DF2 test for spin in VASP (48 atoms): 1,898 s on 16 vCPUs (AMD EPYC).", "rev-vdW-DF2 test for spin, force constants of a guest, and single point without it in VASP, 3 runs (51 atoms): 2,520 to 2,809 s each on 16 vCPUs (AMD EPYC, Intel Xeon).", "rev-vdW-DF2 search for a saddle in VASP, with the learned potential PET-MAD choosing the steps, 5 runs (51 atoms): 1,264 to 2,067 s each on 16 vCPUs (AMD EPYC, Intel Xeon).", "rev-vdW-DF2 relaxations from a saddle's two sides in VASP, with the learned potential PET-MAD choosing the steps, 2 runs (51 atoms): 4,767 to 5,544 s each on 16 vCPUs (AMD EPYC, Intel Xeon).", "rev-vdW-DF2 band between two minima in VASP, with the learned potential PET-MAD choosing the steps (51 atoms): 14,662 s on 32 vCPUs (AMD EPYC).", "rev-vdW-DF2 relaxation of a molecule, and its single points in four functionals, in VASP, 2 runs (2 atoms): 132 to 278 s each on 16 vCPUs (AMD EPYC, Intel Xeon)."]}